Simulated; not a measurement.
{"formula": "LiCa3OsO6", "space_group": "R-3c", "property": "sound speeds, the Debye temperature, and rough estimates of the thermal conductivity", "method": {"name": "Christoffel's equation for sound, starting from the crystal as relaxed in BLYP", "program": "dft", "run_in": "BLYP", "by_quantity": ["Debye temperature, longitudinal speed of sound, transverse speed of sound: BLYP, from the elastic constants"], "in_general": "The elastic constants, from strained cells in the ground state's own method, give the speeds and the Debye temperature. Cahill's model gives the conductivity of a glass, and Slack's formula a rough one for the crystal, with no scattering calculated and the anharmonicity guessed from Poisson's ratio. In our test on 51 measured crystals, with r²SCAN's elastic constants, Slack's was typically off by a factor of 2.6, either way. The ground state's own program gives the stresses. Our own scripts fit the elastic constants to them, and apply the published formulas."}, "structure": {"cell": {"a": 9.46, "c": 10.913}, "sites": [["Li", "6a", 0, 0, 0.25], ["Ca", "18e", 0.3474, 0, 0.25], ["Os", "6b", 0, 0, 0], ["O", "36f", 0.0323, 0.1856, 0.3941]], "relaxed_in": "BLYP", "starting_structure": "a measured one from the Crystallography Open Database"}, "values": {"longitudinal_sound_speed_of_a_polycrystal_in_km/s": 5.59, "shear_sound_speed_of_a_polycrystal_in_km/s": 3.11, "Debye_mean_of_the_sound_speeds_in_km/s": 3.43, "highest_sound_speed_in_any_direction_in_km/s": 6.28, "lowest_sound_speed_in_any_direction_in_km/s": 2.61, "acoustic_impedance_of_a_polycrystal_in_MRayl": 27.2, "Debye_temperature_from_the_elastic_constants_in_K": 436, "least_lattice_thermal_conductivity_at_300_K_by_Cahill's_model_in_W/(m_K)": 1.04, "lattice_thermal_conductivity_at_300_K_by_Slack's_formula_in_W/(m_K)": 3.7}, "notes_on_the_results": {"notes": ["Sound, from the elastic constants by the DFT code's BLYP: in a polycrystal 5.59 km/s lengthwise and 3.11 in shear, from a bulk modulus of 89.3 GPa, a shear modulus of 47.0 GPa and a density of 4.87 g/cm³. Its acoustic impedance is 27.2 MRayl.", "The three waves' speeds in km/s are 5.37, 3.36 and 2.61 along a; 6.28, 3.35 and 3.35 along c. Over all directions they range from 2.61 to 6.28.", "Debye temperature: 436 K, from a mean speed of 3.43 km/s, which is over the single crystal's directions and weights the slowest waves most.", "Cahill's model gives 1.04 W/(m K) at 300 K for the conductivity that its lattice would have as a glass, which is roughly the least that it could have.", "Slack's formula gives 3.7 W/(m K) at 300 K, for 22 atoms in the primitive cell and a Grüneisen parameter of 1.63, which is only guessed from Poisson's ratio, 0.28. No scattering of phonons was calculated."]}, "run_times": {"this_calculation": ["BLYP relaxation in a fixed cell for the elastic constants, 5 runs (22 atoms, 196 k-points, spin-polarised): from 12 s (2 steps) to 75 s (4 steps) on 16 vCPUs, summing to 4.8 min."]}}